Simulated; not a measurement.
{"formula": "BiSb7Te12", "space_group": "C2/m", "property": "vacancy", "of": {"defect": "Te vacancy", "site": ["Te", "8j", 0.0341, 0.3754, 0.3547], "charge": 0}, "method": {"name": "r²SCAN+rVV10 supercell, relaxed in a fixed cell", "program": "dft", "known_error": "In 25 pure metals the vacancy's energy was 0.3 eV from the measured one on average and up to 1.1 eV off, and five vacancies other than O's in compounds with a gap were 0.2 to 1.1 eV too low; no alloy or metallic compound was checked, and of magnetic compounds only two oxides, whose O vacancies were 0.3 and 0.9 eV too high."}, "notes": ["It is in a supercell of 80 atoms that repeats every 13.7 Å.", "In the compound the chemical potential of Te is at most its element's, and wherever it is lower, the vacancy costs less by as much.", "Only the neutral defect was calculated, though in a crystal with a gap a charged one may cost less.", "An element's sites are numbered in the order in which the structure lists them.", "The values leave out spin–orbit coupling.", "The remaining notes are on the crystal's structure and ground state.", "The ground state's band edges weren't searched for again with spin–orbit coupling, so its gap with that may be too wide. The ground state's two gaps alone don't show whether spin–orbit coupling has inverted the bands.", "Without spin–orbit coupling, the gap in r²SCAN+rVV10 of a compound of Pb, Bi or Po can be far wider than the real one, as it is in PbTe and Bi₂Te₃.", "With spin–orbit coupling a gap in r²SCAN+rVV10 is usually too narrow, unless the bands are inverted, so it needn't be nearer the real one than the gap without."], "structure": {"cell": {"a": 14.898, "b": 17.192, "c": 11.474, "beta": 115.62}, "sites": [["Bi", "4i", 0.1035, 0, 0.8066], ["Sb", "4i", 0.3949, 0, 0.1879], ["Sb", "8j", 0.1004, 0.2498, 0.8055], ["Sb", "8j", 0.146, 0.375, 0.1919], ["Sb", "8j", 0.1477, 0.1257, 0.1908], ["Te", "2a", 0, 0, 0], ["Te", "2b", 0, 0.5, 0], ["Te", "4g", 0, 0.2499, 0], ["Te", "4i", 0.2198, 0, 0.6411], ["Te", "4i", 0.2852, 0, 0.3531], ["Te", "8j", 0.0341, 0.3754, 0.3547], ["Te", "8j", 0.0393, 0.1284, 0.3591], ["Te", "8j", 0.215, 0.2503, 0.6455], ["Te", "8j", 0.2491, 0.3741, -0.0004]], "relaxed_in": "r²SCAN+rVV10", "starting_structure": "an ordered model of a disordered alloy, made by putting other elements into a structure from the Materials Project or the Crystallography Open Database and relaxing it with the learned potential PET-OMat"}, "values": {"formation_energy_with_its_atom_put_in_its_element_eV": 1.57, "the_same_with_no_atom_moved_eV": 1.77, "element_as": "trigonal Te (space group P3_121)", "change_of_net_moment_muB": 0.0}, "ground_state": {"method": "r²SCAN+rVV10", "program": "dft", "energy_above_hull_meV_per_atom": 0, "magnetic_order": "none"}, "notes_on_the_results": {"notes": ["Of the sites that DFT relaxed, the cheapest is Te6.", "Relaxing moves the nearest atoms: 3 Sb by between 0.33 Å inwards and 0.20 Å outwards. The only distance that shortens by 0.4 Å or more, to under 3.6 Å, is Sb–Sb, from 4.27 to 3.43 Å.", "The crystal's gap in r²SCAN+rVV10 is 0.32 eV, and the vacancy leaves no level deep in it, and no free electrons or holes. Its filled levels lie in the valence band or near it, so any electrons that it frees lie that low, which doesn't rule out a deep donor.", "The final run's finer k-points raised the vacancy's energy by 0.09 eV, which is included. A learned potential (PET-OMat) gave DFT its first guesses, and found no other low minimum by pushing the atoms around this vacancy. From the undistorted crystal, DFT reached the same energy. Also relaxed: Te7, 0.02 eV higher (its largest move is Sb's 0.41 Å and its shortest new contact is Bi–Sb at 3.50 Å); Te5, 0.05 eV higher (its largest move is Sb's 0.36 Å); Te4, 0.06 eV higher (its largest move is Bi's 0.40 Å); Te8, 0.07 eV higher; Te9 from its first guess, 0.19 eV higher; Te9 from the undistorted crystal, 0.22 eV higher; Te3, 0.36 eV higher; Te2, 0.38 eV higher; Te1, 0.40 eV higher."]}, "run_times": {"this_property": ["The learned potential PET-OMat, relaxations of a supercell with a vacancy (79 atoms, 9 defect positions): 98 s on 16 vCPUs (Intel Xeon).", "r²SCAN+rVV10 relaxation in a fixed cell, 12 runs (79 atoms, 4 k-points): from 40 s (5 steps) to 3.3 min (13 steps) on 16 vCPUs, summing to 22 min.", "r²SCAN+rVV10 relaxation in a fixed cell, 4 runs (4 k-points): from 5 s (80 atoms, 6 steps) to 7 s (79 atoms, 10 steps) on one H100 GPU, summing to 25 s.", "r²SCAN+rVV10 single point, 26 runs (79 atoms): from 20 s (4 k-points) to 3.6 min (4 k-points, spin-polarised) on 16 vCPUs, summing to 42 min.", "r²SCAN+rVV10 single point, 10 runs (79 atoms, 4 k-points, spin-polarised): 5 to 6 s each on one H100 GPU, summing to 51 s.", "r²SCAN+rVV10 single point, 10 runs: from 62 s (40 atoms, 2×2×2 k-mesh) to 6.7 min (79 atoms, 4 k-points) on 4 vCPUs, summing to 27 min.", "Together these used 19 vCPU-hours and 76 s of an H100.", "Its runs, timed or not, include those on the perfect crystal, but not any shared ones behind its element's energy."]}}